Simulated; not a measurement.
{"formula": "La5Ni6In11", "space_group": "Cmmm", "property": "plasma frequency and Fermi velocity", "method": {"name": "r²SCAN", "program": "The DFT code and BoltzTraP2 26.3.1", "known_error": "In our tests on 28 metals, its plasma frequencies missed the measured ones by 13% in the median and were mostly too high, most of all in the magnets Fe and FeSn, at 1.7 and 2.6 times the measured."}, "notes": ["BoltzTraP2 interpolated the bands from 525 irreducible k-points. The sums over the Fermi surface are at 300 K, without spin–orbit coupling. The plasma frequency is Drude's, unscreened. All electrons are taken to have one mean free path λ, which isn't calculated. Correlations that make electrons heavier are left out."], "values": {"plasma_frequency_eV": 2.02, "rms_fermi_velocity_1e5_m_per_s": 3.28, "resistivity_times_mean_free_path_1e-16_ohm_m2": 43.3, "lowest_plasma_frequency_eV": 1.29, "highest_plasma_frequency_eV": 2.97, "resistivity_times_mean_free_path_along_best_axis_1e-16_ohm_m2": 22.5, "resistivity_times_mean_free_path_along_worst_axis_1e-16_ohm_m2": 84.1}, "structure": {"cell": {"a": 14.73, "b": 14.703, "c": 4.462}, "sites": [["La", "2a", 0, 0, 0], ["La", "8q", 0.174, 0.362, 0.5], ["Ni", "4g", 0.4094, 0, 0], ["Ni", "8q", 0.1406, 0.0832, 0.5], ["In", "2c", 0.5, 0, 0.5], ["In", "4g", 0.2258, 0, 0], ["In", "4i", 0, 0.3376, 0], ["In", "4j", 0, 0.192, 0.5], ["In", "8p", 0.1538, 0.1901, 0]], "relaxed_in": "r²SCAN", "starting_structure": "a calculated one from the Materials Project"}, "ground_state": {"method": "r²SCAN", "program": "dft", "energy_above_hull_meV_per_atom": 0, "magnetic_order": "none"}, "notes_on_the_results": {"notes": ["The plasma frequency is 2.97 eV along c, 1.32 along b and 1.29 along a, with a root mean square of 2.02. On their own k-mesh, these sums have 0.32 states per eV and atom at the Fermi level.", "The resistivity times λ is 22.5 × 10⁻¹⁶ Ω m² along c, 76.8 along b and 84.1 along a, with a harmonic mean of 43.3."]}, "run_times": {"this_property": ["r²SCAN single point with band energies, 7 runs (22 atoms, 90 k-points): from 26 s (bands at 42 k-points) to 87 s (bands at 525 k-points) on 16 vCPUs (AMD EPYC), summing to 7.3 min.", "BoltzTraP2, band interpolation and Boltzmann transport, 4 runs (22 atoms, 11 bands): from 3 s (42 irreducible k-points) to 6 s (525 irreducible k-points) on 4 vCPUs (AMD EPYC), summing to 17 s.", "Together these used 2.0 vCPU-hours."]}}